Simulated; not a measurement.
{"material": "BaTiO₃/LaGaO₃ on LaGaO₃(001)", "family": "junctions of perovskite oxides", "design": {"substrate": "LaGaO3", "face": "001", "first": "BaTiO3", "second": "LaGaO3"}, "junction": "BaTiO₃/LaGaO₃ on LaGaO₃(001)", "structure": "perovskite", "substrate": "LaGaO₃", "face": "(001)", "method": {"program": "dft", "version": "0.2.0 for most permittivities and relaxations of superlattices", "settings": "PAW at 520 eV. Each layer is relaxed in r²SCAN as a strained bulk crystal. Its band edges are those of a dielectric-dependent hybrid, which is PBE0 with its share of exact exchange set once to the inverse of the layer's electronic permittivity in r²SCAN. r²SCAN adds the shifts from a finer k-mesh and from spin–orbit coupling. The potentials at the atoms of an r²SCAN superlattice line up the two layers, whose middles are held while the interfaces relax, and the barriers are the mean of its two interfaces'."}, "check_against_measurements": {"summary": "The barrier for holes was compared with five measured junctions (Schafranek et al., 2011; Treske et al., 2015; Baniecki et al., 2017; Kim et al., 2019; Hoffmann et al., 2026), which are too few for a verdict. Two of the five are photoemission values that their authors think 0.3 and 0.4 eV too small, and two more junctions were left out since laboratories disagree. Its mean error was 0.58 eV in a value, more than the measured values' mean size of 0.34 eV, and 0.43 eV in a change between two junctions, which beats predicting no change (0.73 eV) only through one of the five. Two barriers calculated as 1.1 eV were measured as 0.16 and 0.30 eV, and one calculated as −0.54 eV as 0.15 eV. HSE06, which hadn't been chosen beforehand, did better on the same five, with 0.37 eV in a value and 0.16 eV in a change. The barrier for electrons did worse than predicting no change, with a mean error of 1.2 eV on six junctions, whose values were derived from valence offsets and gaps, or from tunnelling fits that their authors call underestimates (Kim et al., 2017 and 2019; Cho et al., 2021). Alloys and the gaps are unchecked.", "properties": {"barrier for holes": {"bar": "missed, with too few cases, an error in a change of 0.43 eV, against a bar of 0.35 and 0.73 for predicting no change, and an error in a value of 0.58 eV, against a bar of 0.17", "least_change_taken_as_resolved": "0.75 eV"}}, "failed": {"barrier for electrons": "an error in a change of 0.83 eV, against a bar of 0.13 and 0.27 for predicting no change"}}, "warnings": "An alloy is one small ordered cell, the interfaces are undoped, and the atoms don't vibrate. Whether a layer could be grown, or would relax its strain, separate or take another structure, is untested. Each bulk layer keeps a centre of inversion, so a ferroelectric is calculated unpolarised. The superlattice's free planes can polarise. In five junctions with a titanate, barring their moves in the plane changed the r²SCAN line-up by up to 0.05 eV. Relaxed in the DFT code's r²SCAN, eleven alloys' lattice constants lay from 0.1% below to 0.8% above the interpolated ones, so an alloy's strains can be out by that much. Two B cations in equal amounts are in rock-salt order, whose gap may be far from a random alloy's. The layers share an AO plane at one interface and a BO₂ plane at the other, and the barriers are the mean of the two. Those planes leave no charge even where the cations' valences differ, so any electron gas is left out.", "definitions": "The barrier for electrons is the second layer's conduction edge less the first's, and that for holes is the first's valence edge less the second's. Of the four methods, the last is the result, and the only one that the check against measurements speaks of. The substrate only sets the lattice in the plane. Strain is positive under tension, against a lattice that in an alloy is interpolated linearly between calculated ones.", "barriers_from_the_first_layer_into_the_second_eV": {"r²SCAN": {"electrons": 2.193, "holes": 0.055}, "HSE06": {"electrons": 2.124, "holes": 0.088}, "dielectric-dependent hybrid": {"electrons": 2.242, "holes": 0.367}, "that hybrid with spin–orbit coupling": {"electrons": 2.255, "holes": 0.365}}, "calculated_alignment": "straddling (type I)", "layers": [{"material": "BaTiO₃", "is_an_ordered_model_of_an_alloy": false, "strains_along_the_cell_vectors_in_the_plane_percent": [-2.48, -2.48], "principal_strains_in_the_plane_percent": [-2.48, -2.48], "strain_along_the_growth_percent": 1.91, "mean_bonds_A": {"Ti–O": 1.977}, "mean_B_O_B_angles_degrees": {"in the plane": 180.0, "across the plane": 180.0}, "electronic_permittivity_r2scan": 6.0, "share_of_exact_exchange": 0.167, "orbitals_of_the_edges_r2scan": {"valence": {"O 2p": 1.0}, "conduction": {"Ti 3d": 1.0}}, "gap_eV": {"r²SCAN": 2.154, "HSE06": 3.222, "dielectric-dependent hybrid": 3.213, "that hybrid with spin–orbit coupling": 3.202}, "structure_before_relaxing_A": {"symbols": ["O", "O", "O", "O", "O", "O", "O", "O", "O", "O", "O", "O", "Ti", "Ti", "Ti", "Ti", "Ba", "Ba", "Ba", "Ba"], "cell": [[5.509, 0.0, 0.0], [0.0, 5.509, 0.0], [0.0, 0.0, 8.109187]], "positions": [[1.239525, 1.514975, -0.202752], [3.994025, 1.239525, 0.202752], [1.514975, 4.269475, -0.202752], [4.269475, 3.994025, 0.202752], [0.275419, 0.0, 2.027297], [2.479081, 2.7545, 2.027297], [1.239525, 1.514975, 4.257346], [3.994025, 1.239525, 3.851841], [1.514975, 4.269475, 4.257346], [4.269475, 3.994025, 3.851841], [-0.275419, 0.0, 6.081891], [3.029919, 2.7545, 6.081891], [0.0, 0.0, 0.0], [2.7545, 2.7545, 0.0], [0.0, 0.0, 4.054594], [2.7545, 2.7545, 4.054594], [2.7545, 0.0, 2.027297], [0.0, 2.7545, 2.027297], [2.7545, 0.0, 6.081891], [0.0, 2.7545, 6.081891]]}, "structure_after_relaxing_A": {"symbols": ["O", "O", "O", "O", "O", "O", "O", "O", "O", "O", "O", "O", "Ti", "Ti", "Ti", "Ti", "Ba", "Ba", "Ba", "Ba"], "cell": [[5.509, 0.0, 0.0], [0.0, 5.509, 0.0], [0.0, 0.0, 8.140681]], "positions": [[1.376923, 1.377606, 8.140647], [4.131423, 1.376894, 3.5e-05], [1.377577, 4.132106, 8.140647], [4.132077, 4.131394, 3.5e-05], [0.000252, -0.00014, 2.03517], [2.754248, 2.75436, 2.03517], [1.376923, 1.377606, 4.070375], [4.131423, 1.376894, 4.070306], [1.377577, 4.132106, 4.070375], [4.132077, 4.131394, 4.070306], [5.508748, 0.00014, 6.105511], [2.754752, 2.75464, 6.105511], [0.0, 0.0, -0.0], [2.7545, 2.7545, -0.0], [0.0, 0.0, 4.070341], [2.7545, 2.7545, 4.070341], [2.754604, -1.5e-05, 2.03517], [-0.000104, 2.754485, 2.03517], [2.754396, 1.5e-05, 6.105511], [0.000104, 2.754515, 6.105511]]}}, {"material": "LaGaO₃", "is_an_ordered_model_of_an_alloy": false, "strains_along_the_cell_vectors_in_the_plane_percent": [0.0, 0.0], "principal_strains_in_the_plane_percent": [0.0, 0.0], "strain_along_the_growth_percent": -0.03, "mean_bonds_A": {"Ga–O": 1.98}, "mean_B_O_B_angles_degrees": {"in the plane": 159.9, "across the plane": 157.8}, "electronic_permittivity_r2scan": 4.63, "share_of_exact_exchange": 0.216, "orbitals_of_the_edges_r2scan": {"valence": {"O 2p": 0.931, "La 5p": 0.015, "La 5d": 0.041, "La 4f": 0.008}, "conduction": {"O 2s": 0.252, "O 2p": 0.09, "Ga 4s": 0.513, "La 5s": 0.013, "La 6s": 0.073, "La 5d": 0.049, "La 4f": 0.009}}, "gap_eV": {"r²SCAN": 4.402, "HSE06": 5.435, "dielectric-dependent hybrid": 5.822, "that hybrid with spin–orbit coupling": 5.822}, "structure_before_relaxing_A": {"symbols": ["O", "O", "O", "O", "O", "O", "O", "O", "O", "O", "O", "O", "Ga", "Ga", "Ga", "Ga", "La", "La", "La", "La"], "cell": [[5.509, 0.0, 0.0], [0.0, 5.509, 0.0], [0.0, 0.0, 7.79]], "positions": [[1.239525, 1.514975, -0.194773], [3.994025, 1.239525, 0.194773], [1.514975, 4.269475, -0.194773], [4.269475, 3.994025, 0.194773], [0.275418, 0.0, 1.9475], [2.479082, 2.7545, 1.9475], [1.239525, 1.514975, 4.089773], [3.994025, 1.239525, 3.700227], [1.514975, 4.269475, 4.089773], [4.269475, 3.994025, 3.700227], [-0.275418, 0.0, 5.8425], [3.029918, 2.7545, 5.8425], [0.0, 0.0, 0.0], [2.7545, 2.7545, 0.0], [0.0, 0.0, 3.895], [2.7545, 2.7545, 3.895], [2.7545, 0.0, 1.9475], [0.0, 2.7545, 1.9475], [2.7545, 0.0, 5.8425], [0.0, 2.7545, 5.8425]]}, "structure_after_relaxing_A": {"symbols": ["O", "O", "O", "O", "O", "O", "O", "O", "O", "O", "O", "O", "Ga", "Ga", "Ga", "Ga", "La", "La", "La", "La"], "cell": [[5.509, 0.0, 0.0], [0.0, 5.509, 0.0], [0.0, 0.0, 7.788001]], "positions": [[1.243878, 1.513764, 7.500747], [3.998378, 1.240736, 0.287254], [1.510622, 4.268264, 7.500747], [4.265122, 3.995236, 0.287254], [0.379071, 0.049131, 1.947], [2.375429, 2.803631, 1.947], [1.243878, 1.513764, 4.181254], [3.998378, 1.240736, 3.606747], [1.510622, 4.268264, 4.181254], [4.265122, 3.995236, 3.606747], [5.129929, -0.049131, 5.841001], [3.133571, 2.705369, 5.841001], [0.0, 0.0, 0.0], [2.7545, 2.7545, 0.0], [0.0, 0.0, 3.894], [2.7545, 2.7545, 3.894], [2.785178, -0.117727, 1.947], [-0.030678, 2.636773, 1.947], [2.723822, 0.117727, 5.841001], [0.030678, 2.872227, 5.841001]]}}], "superlattice": {"thicknesses_A": {"BaTiO₃": 22.4, "LaGaO₃": 25.3}, "atoms_held": [1, 3, 6, 8, 11, 14, 17, 20, 23, 26, 29, 31, 34, 36, 39, 42, 45, 48, 51, 53, 56, 59, 63, 66, 70, 73, 76, 79, 82, 85, 89, 92, 95, 98, 102, 105, 108, 111, 115, 118], "structure_before_relaxing_A": {"symbols": ["O", "O", "O", "O", "O", "O", "O", "O", "O", "O", "O", "O", "O", "O", "O", "O", "O", "O", "O", "O", "O", "O", "O", "O", "O", "O", "O", "O", "O", "O", "O", "O", "O", "Ti", "Ti", "Ti", "Ti", "Ti", "Ti", "Ti", "Ti", "Ti", "Ti", "Ti", "Ba", "Ba", "Ba", "Ba", "Ba", "Ba", "Ba", "Ba", "Ba", "Ba", "Ba", "O", "O", "O", "O", "O", "O", "O", "O", "O", "O", "O", "O", "O", "O", "O", "O", "O", "O", "O", "O", "O", "O", "O", "O", "O", "O", "O", "O", "O", "O", "O", "O", "O", "O", "O", "O", "O", "O", "O", "Ga", "Ga", "Ga", "Ga", "Ga", "Ga", "Ga", "Ga", "Ga", "Ga", "Ga", "Ga", "Ga", "La", "La", "La", "La", "La", "La", "La", "La", "La", "La", "La", "La", "La"], "cell": [[5.509, 0.0, 0.0], [0.0, 5.509, 0.0], [0.0, 0.0, 47.697876]], "positions": [[1.376923, 1.377606, 47.697842], [1.376923, 1.377606, 8.140647], [1.376923, 1.377606, 16.281328], [4.131423, 1.376894, 8.140716], [4.131423, 1.376894, 16.281397], [1.377577, 4.132106, 47.697842], [1.377577, 4.132106, 8.140647], [1.377577, 4.132106, 16.281328], [4.132077, 4.131394, 8.140716], [4.132077, 4.131394, 16.281397], [0.000252, 5.50886, 2.03517], [0.000252, 5.50886, 10.175851], [0.000252, 5.50886, 18.316532], [2.754248, 2.75436, 2.03517], [2.754248, 2.75436, 10.175851], [2.754248, 2.75436, 18.316532], [1.376923, 1.377606, 4.070375], [1.376923, 1.377606, 12.211056], [1.376923, 1.377606, 20.351737], [4.131423, 1.376894, 4.070306], [4.131423, 1.376894, 12.210987], [4.131423, 1.376894, 20.351668], [1.377577, 4.132106, 4.070375], [1.377577, 4.132106, 12.211056], [1.377577, 4.132106, 20.351737], [4.132077, 4.131394, 4.070306], [4.132077, 4.131394, 12.210987], [4.132077, 4.131394, 20.351668], [5.508748, 0.00014, 6.105511], [5.508748, 0.00014, 14.246192], [2.754752, 2.75464, 6.105511], [2.754752, 2.75464, 14.246192], [2.754752, 2.75464, 22.386873], [0.0, 0.0, -0.0], [0.0, 0.0, 8.140681], [0.0, 0.0, 16.281362], [2.7545, 2.7545, 8.140681], [2.7545, 2.7545, 16.281362], [0.0, 0.0, 4.070341], [0.0, 0.0, 12.211022], [0.0, 0.0, 20.351703], [2.7545, 2.7545, 4.070341], [2.7545, 2.7545, 12.211022], [2.7545, 2.7545, 20.351703], [2.754604, 5.508985, 2.03517], [2.754604, 5.508985, 10.175851], [2.754604, 5.508985, 18.316532], [5.508896, 2.754485, 2.03517], [5.508896, 2.754485, 10.175851], [5.508896, 2.754485, 18.316532], [2.754396, 1.5e-05, 6.105511], [2.754396, 1.5e-05, 14.246192], [0.000104, 2.754515, 6.105511], [0.000104, 2.754515, 14.246192], [0.000104, 2.754515, 22.386873], [1.243878, 1.513764, 24.046619], [1.243878, 1.513764, 31.83462], [1.243878, 1.513764, 39.622621], [3.998378, 1.240736, 24.621127], [3.998378, 1.240736, 32.409128], [3.998378, 1.240736, 40.197129], [3.998378, 1.240736, 0.287254], [1.510622, 4.268264, 24.046619], [1.510622, 4.268264, 31.83462], [1.510622, 4.268264, 39.622621], [4.265122, 3.995236, 24.621127], [4.265122, 3.995236, 32.409128], [4.265122, 3.995236, 40.197129], [4.265122, 3.995236, 0.287254], [0.379071, 0.049131, 26.280873], [0.379071, 0.049131, 34.068874], [0.379071, 0.049131, 41.856875], [2.375429, 2.803631, 26.280873], [2.375429, 2.803631, 34.068874], [2.375429, 2.803631, 41.856875], [1.243878, 1.513764, 28.515127], [1.243878, 1.513764, 36.303128], [1.243878, 1.513764, 44.091129], [3.998378, 1.240736, 27.94062], [3.998378, 1.240736, 35.728621], [3.998378, 1.240736, 43.516622], [1.510622, 4.268264, 28.515127], [1.510622, 4.268264, 36.303128], [1.510622, 4.268264, 44.091129], [4.265122, 3.995236, 27.94062], [4.265122, 3.995236, 35.728621], [4.265122, 3.995236, 43.516622], [5.129929, 5.459869, 22.386873], [5.129929, 5.459869, 30.174874], [5.129929, 5.459869, 37.962875], [5.129929, 5.459869, 45.750876], [3.133571, 2.705369, 30.174874], [3.133571, 2.705369, 37.962875], [3.133571, 2.705369, 45.750876], [0.0, 0.0, 24.333873], [0.0, 0.0, 32.121874], [0.0, 0.0, 39.909875], [2.7545, 2.7545, 24.333873], [2.7545, 2.7545, 32.121874], [2.7545, 2.7545, 39.909875], [2.7545, 2.7545, 0.0], [0.0, 0.0, 28.227873], [0.0, 0.0, 36.015874], [0.0, 0.0, 43.803875], [2.7545, 2.7545, 28.227873], [2.7545, 2.7545, 36.015874], [2.7545, 2.7545, 43.803875], [2.785178, 5.391273, 26.280873], [2.785178, 5.391273, 34.068874], [2.785178, 5.391273, 41.856875], [5.478322, 2.636773, 26.280873], [5.478322, 2.636773, 34.068874], [5.478322, 2.636773, 41.856875], [2.723822, 0.117727, 22.386873], [2.723822, 0.117727, 30.174874], [2.723822, 0.117727, 37.962875], [2.723822, 0.117727, 45.750876], [0.030678, 2.872227, 30.174874], [0.030678, 2.872227, 37.962875], [0.030678, 2.872227, 45.750876]]}, "structure_after_relaxing_A": {"symbols": ["O", "O", "O", "O", "O", "O", "O", "O", "O", "O", "O", "O", "O", "O", "O", "O", "O", "O", "O", "O", "O", "O", "O", "O", "O", "O", "O", "O", "O", "O", "O", "O", "O", "Ti", "Ti", "Ti", "Ti", "Ti", "Ti", "Ti", "Ti", "Ti", "Ti", "Ti", "Ba", "Ba", "Ba", "Ba", "Ba", "Ba", "Ba", "Ba", "Ba", "Ba", "Ba", "O", "O", "O", "O", "O", "O", "O", "O", "O", "O", "O", "O", "O", "O", "O", "O", "O", "O", "O", "O", "O", "O", "O", "O", "O", "O", "O", "O", "O", "O", "O", "O", "O", "O", "O", "O", "O", "O", "O", "Ga", "Ga", "Ga", "Ga", "Ga", "Ga", "Ga", "Ga", "Ga", "Ga", "Ga", "Ga", "Ga", "La", "La", "La", "La", "La", "La", "La", "La", "La", "La", "La", "La", "La"], "cell": [[5.509, 0.0, 0.0], [0.0, 5.509, 0.0], [0.0, 0.0, 47.697876]], "positions": [[1.39647, 1.36531, 47.491898], [1.376923, 1.377606, 8.140647], [1.372304, 1.372446, 16.277111], [4.131423, 1.376894, 8.140716], [4.133417, 1.373157, 16.294758], [1.359564, 4.134637, 47.486887], [1.377577, 4.132106, 8.140647], [1.372767, 4.130204, 16.276644], [4.132077, 4.131394, 8.140716], [4.133618, 4.128926, 16.294582], [0.056096, 5.518656, 1.996438], [0.000252, 5.50886, 10.175851], [0.026518, 5.500984, 18.333648], [2.704938, 2.764683, 2.084601], [2.754248, 2.75436, 10.175851], [2.720345, 2.747723, 18.299761], [1.369085, 1.381867, 4.082063], [1.376923, 1.377606, 12.211056], [1.412678, 1.323456, 20.461544], [4.133294, 1.379244, 4.049036], [4.131423, 1.376894, 12.210987], [4.121111, 1.354738, 20.312869], [1.372649, 4.145414, 4.082402], [1.377577, 4.132106, 12.211056], [1.408911, 4.149642, 20.461448], [4.135147, 4.142786, 4.049341], [4.132077, 4.131394, 12.210987], [4.117409, 4.128614, 20.317529], [5.502495, 0.004521, 6.089631], [5.508748, 0.00014, 14.246192], [2.758427, 2.758324, 6.132129], [2.754752, 2.75464, 14.246192], [2.878991, 2.730526, 22.29822], [-0.043166, 0.021648, 0.045392], [0.0, 0.0, 8.140681], [0.003038, -0.003244, 16.27101], [2.7545, 2.7545, 8.140681], [2.75119, 2.751341, 16.298066], [0.006099, 0.010425, 4.113961], [0.0, 0.0, 12.211022], [-0.017461, -0.003064, 20.358948], [2.748677, 2.764951, 4.019718], [2.7545, 2.7545, 12.211022], [2.774895, 2.75207, 20.389523], [2.754764, 5.52309, 2.028184], [2.754604, 5.508985, 10.175851], [2.752596, 5.503404, 18.312917], [5.50246, 2.770378, 2.030106], [5.508896, 2.754485, 10.175851], [5.507674, 2.748905, 18.315972], [2.755327, 0.004368, 6.106993], [2.754396, 1.5e-05, 14.246192], [-0.001896, 2.759144, 6.107156], [0.000104, 2.754515, 14.246192], [0.022714, 2.742759, 22.406705], [1.471423, 1.299861, 24.161684], [1.243878, 1.513764, 31.83462], [1.242544, 1.512073, 39.625512], [4.136505, 1.334553, 24.54317], [3.998378, 1.240736, 32.409128], [3.995815, 1.231718, 40.194375], [4.175311, 1.413853, 0.032839], [1.491951, 4.19405, 24.14088], [1.510622, 4.268264, 31.83462], [1.513461, 4.265747, 39.62442], [4.168875, 4.104352, 24.55009], [4.265122, 3.995236, 32.409128], [4.269303, 3.985815, 40.193936], [4.11429, 4.178794, 0.028986], [0.340931, 0.024872, 26.29341], [0.379071, 0.049131, 34.068874], [0.36507, 0.042669, 41.848564], [2.416144, 2.787231, 26.292393], [2.375429, 2.803631, 34.068874], [2.394236, 2.799857, 41.85382], [1.216569, 1.548043, 28.490915], [1.243878, 1.513764, 36.303128], [1.186304, 1.558198, 44.04814], [3.977851, 1.220306, 27.944329], [3.998378, 1.240736, 35.728621], [3.950779, 1.177738, 43.558518], [1.542744, 4.299816, 28.498075], [1.510622, 4.268264, 36.303128], [1.566749, 4.315922, 44.052686], [4.304403, 3.96224, 27.951715], [4.265122, 3.995236, 35.728621], [4.319302, 3.937171, 43.562474], [5.290356, 5.496622, 22.31344], [5.135236, 5.460787, 30.17381], [5.129929, 5.459869, 37.962875], [5.241983, 5.486637, 45.737938], [3.129535, 2.703153, 30.175006], [3.133571, 2.705369, 37.962875], [3.047868, 2.717233, 45.723517], [0.041349, -0.025616, 24.341468], [0.0, 0.0, 32.121874], [-0.002165, -0.006304, 39.904606], [2.757782, 2.73327, 24.35068], [2.7545, 2.7545, 32.121874], [2.758312, 2.748308, 39.905852], [2.762333, 2.775101, 0.003822], [-0.005489, 0.005766, 28.227276], [0.0, 0.0, 36.015874], [0.018121, -0.015432, 43.789348], [2.765812, 2.763869, 28.228561], [2.7545, 2.7545, 36.015874], [2.739506, 2.738732, 43.798983], [2.768175, 5.434414, 26.242146], [2.785178, 5.391273, 34.068874], [2.784471, 5.370483, 41.856292], [5.496156, 2.668812, 26.279692], [5.478322, 2.636773, 34.068874], [5.482222, 2.616506, 41.85675], [2.759708, -0.002607, 22.430594], [2.723538, 0.128209, 30.169345], [2.723822, 0.117727, 37.962875], [2.757223, 0.064188, 45.759445], [0.032714, 2.88172, 30.171783], [0.030678, 2.872227, 37.962875], [-0.006262, 2.815775, 45.760204]]}}, "run_times": ["r²SCAN relaxation of a strained layer in the DFT code, 2 runs (20 atoms): 30 to 40 s each on 16 vCPUs (Intel Xeon).", "r²SCAN bands and permittivity of a strained layer in the DFT code (20 atoms): 78 s on 16 vCPUs (Intel Xeon).", "r²SCAN, HSE06, dielectric-dependent hybrid and spin–orbit levels of a strained layer in the DFT code, 2 runs (20 atoms): 123 to 141 s each on 16 vCPUs (AMD EPYC, Intel Xeon).", "r²SCAN relaxation of a strained layer in the DFT code, 2 runs (20 atoms): 37 s each on 16 vCPUs (AMD EPYC).", "r²SCAN bands and permittivity of a strained layer in the DFT code (20 atoms): 237 s on 16 vCPUs (AMD EPYC).", "r²SCAN relaxation of the superlattice (120 atoms): 389 s on 16 vCPUs (Intel Xeon)."]}